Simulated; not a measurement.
{"title": "SiH₂(g) + H* → SiH₃*, at a surface Si atom on H-covered Si(001)-2×1, with one C atom just under the site", "sort": "insertion in a surface bond", "process": "epitaxy on Si from the vapour, or its doping, pretreatment or contamination", "equation": "SiH₂(g) + H* → SiH₃*", "surface": "H-covered Si(001)-2×1, with one C atom just under the site: rows of dimers, eight to a cell. Each dangling bond bears H. The site is a surface Si atom. In the equation, * marks a group on the surface.", "molecules": ["silylene"], "series": [{"series": "insertion in a surface bond, as a guest atom changes (reaction: SiH₂(g) + H* → SiH₃*; crystal: Si; face: (001)-2×1; cover of the other sites: H; at a surface Si atom)", "what_changes": "a guest atom", "here": "with one C atom just under the site"}, {"series": "insertion in a surface bond, as the reaction changes (crystal: Si; face: (001)-2×1; cover of the other sites: H; a guest atom: with one C atom just under the site; at a surface Si atom)", "what_changes": "the reaction", "here": "SiH₂(g) + H* → SiH₃*"}], "method": {"slab": "The slab has 7 atomic layers, and was built at the bulk's r²SCAN+rVV10 lattice constants. Its lowest two layers are held, as is the underside's ending of H. The top's reconstruction and cover were chosen, and weren't tested against others. For this record DFT relaxed all but the 64 held atoms of the slab's 160 (Si₁₁₁CH₄₈), in a periodic cell of 15.37 by 15.37 Å at 90° (2.36 nm²) that is 25 Å high.", "dft": "Plane-wave PAW DFT in our DFT code, with a cutoff of 510 eV (around which the plane waves fade out), the single k-point (0.25, 0.25), Gaussian smearing of 0.02 eV and a dipole correction. Each gas is one molecule in a box, at the same cutoff. Structures were converged on r²SCAN+rVV10's own forces, to 0.03 eV/Å unless a doubt says otherwise, by our optimiser, in which a learned potential only chooses the next point. Each energy is then a single point with a search for lower electronic states, magnetic ones included. The values in HSE06-D3(BJ), rev-vdW-DF2, RPBE and ωB97M-V are such single points on r²SCAN+rVV10's structures, and not those methods' own minima or saddles. RPBE has no dispersion term, so can put a state that dispersion binds, as it does a large adsorbed molecule, far too high.", "search": "Paths were searched with the potential PET-MAD (PET-MAD-S 1.6, learned from r²SCAN without spin), with D3(BJ) added. From 1 choice of reacting atoms it relaxed 112 poses with the bonds half made, tried to climb from 19 of them to saddles, and drove the bonds from 10 other starts, and found 11 paths, repeats included. One of the lowest paths was then tried in DFT. A lower path, or another reaction altogether, may exist. Any barrier between the gas and the path's start wasn't searched for in DFT.", "clusters": "A value “on a cluster” is the slab's in ωB97M-V, plus the named method's less ωB97M-V's on CH12Si4, which is cut from each structure around the reacting atoms, with H on its 8 cut bonds. A gas is its own cluster. Those runs are our DFT code's, all-electron and scalar-relativistic, with the functionals in x2c-TZVPPall with added diffuse functions, and with no counterpoise correction. CCSD(T) is on restricted Hartree–Fock orbitals, with a frozen core and frozen natural orbitals, in x2c-TZVPPall, and MP2 adds the step to x2c-QZVPPall with diffuse functions, without extrapolating. Whatever the cluster leaves out, such as most of a molecule's binding by dispersion, stays the hybrid's. As a test of the cut, the change from r²SCAN+rVV10 to ωB97M-V in the reaction energy differs by 0.07 eV between cluster and slab, or 2% of that value.", "zero_point_terms": "They are harmonic, from the vibrations of 9 atoms at and around the reacting bonds, with all the others held. Each is for r²SCAN+rVV10's own states, and needn't suit a method whose value is between others."}, "known_errors": ["This sort of step hasn't been checked against measurements. Where 17 of our saddles' energies from the gas were set against experiments, mostly for small molecules on silicon and metals, r²SCAN+rVV10 was off by 0.38 eV on average (70% of their mean size), and too low in 16. On the same structures the error was 0.30 eV (55%) in rev-vdW-DF2, 0.28 eV (51%) in RPBE.", "In 94 random steps of this kind, a second search with two to four times the tries found a path more than 0.1 eV lower, or one with no barrier, in 6, where barriers averaged 1.0 eV. Six slower ones hadn't ended, and neither search can find a mechanism that wasn't among its routes.", "On our structures, mostly of non-metals, VASP's single points repeated 133 of r²SCAN+rVV10's barriers to 0.008 eV on average (1% of their mean size), and 159 reaction energies to 0.012 eV (1%). A finer k-mesh moved such values by under 0.01 eV on average (under 1%), and by 0.17 eV at most.", "Energies are electronic ones, extrapolated to no smearing, with no zero-point, thermal or entropy terms and no spin–orbit coupling. They hold for this slab and coverage, and the slab's size wasn't varied for this case."], "doubts": ["Some of these results are doubtful; see the notes after them."], "reacting_bonds": {"site_and_mechanism": "the Si atom enters the Si–H bond", "bonds_to_form": ["Si161–Si11", "Si161–H159"], "bonds_to_break": ["Si11–H159"]}, "outcome": "No barrier was found along this path. DFT followed it downhill to the reacted state. It starts 0.19 eV below the reactants apart, with the gas's nearest atom 3.0 Å from one of the surface's.", "values": [{"quantity": "barrier from the path's start to its end", "definition": "No saddle was found, in r²SCAN+rVV10. The other methods didn't test that.", "eV": {"r²SCAN+rVV10": 0.0}}, {"quantity": "reaction energy", "definition": "The energy of the path's end less that of the reactants apart. It's negative where the step releases energy. The product is the minimum in which this path ends, and may not be the lowest.", "eV": {"r²SCAN+rVV10": -2.93, "CCSD(T) on a cluster": -2.7, "HSE06-D3(BJ)": -2.99, "rev-vdW-DF2": -2.7, "RPBE": -2.33, "ωB97M-V": -2.64}, "agreement": "The slab's 4 methods with dispersion agree on the sign, and span 0.35 eV, or 12% of r²SCAN+rVV10's value. RPBE, without dispersion, has the same sign as r²SCAN+rVV10.", "zero_point_term_to_add_eV": {"r²SCAN+rVV10": 0.15}}], "states": {"about": "All of these are r²SCAN+rVV10's, unless a key names another method. An atom's number is its place in the cell, and a bonded neighbour is any atom within about 1.3 times the sum of the covalent radii, which at a saddle can be a mere contact. Energies count from the surface before the step, with any arriving gas far away. Stiff vibrations are the harmonic ones above 1300 cm⁻¹, of the atoms around the reacting bonds alone. Bader's charges are left out where their basins were doubtful, and on a slab with covalent bonds between like atoms, where their signs can mislead. Löwdin's are on another scale, and are too positive by the electrons that their orbitals miss, as their mean shows. A slab's gap and edges are those of the whole thin slab at its k-points, surface states and underside included, so they aren't the material's own. Those points omit Γ, so they can overstate even the slab's gap, and serve only to compare states. Where a molecule has no bound empty level, its LUMO is a state of its box. The dipole is the whole cell's, and is positive where its positive end is on top.", "in_order": [{"state": "the surface before the step", "is": "a minimum", "lengths_Å": {"Si11–H159": 1.49}, "stiff_vibrations_per_cm": [2153, 2160], "bonded_neighbours_Å": {"Si11": "H159 1.49, C23 1.97, Si27 2.40, Si12 2.43", "H159": "Si11 1.49"}, "loewdin_charges_e": {"Si11": 0.41, "H159": -0.06, "mean of all atoms": 0.04}, "gap_eV": {"r²SCAN+rVV10": 1.84, "HSE06-D3(BJ)": 2.3}, "band_edges_from_the_vacuum_eV": {"r²SCAN+rVV10": {"highest_filled": -5.36, "lowest_empty": -3.52}, "HSE06-D3(BJ)": {"highest_filled": -5.61, "lowest_empty": -3.31}}, "dipole_e_Å": 0.21}, {"state": "the arriving gas", "is": "a molecule of SiH₂", "stiff_vibrations_per_cm": [2040, 2044], "bonded_neighbours_Å": {"Si161": "H163 1.52, H162 1.52"}, "loewdin_charges_e": {"Si161": 0.29, "mean of all atoms": 0.05}, "homo_lumo_gap_eV": {"r²SCAN+rVV10": 2.58, "HSE06-D3(BJ)": 3.01}}, {"state": "the path's start", "is": "no minimum, but the point from which DFT's free relaxation began, as the potential's search placed it", "energy_eV": -0.19, "lengths_Å": {"Si161–Si11": 4.07, "Si161–H159": 2.99, "Si11–H159": 1.5}}, {"state": "the path's end", "is": "a minimum", "energy_eV": -2.93, "lengths_Å": {"Si161–Si11": 2.35, "Si161–H159": 1.49, "Si11–H159": 3.19}, "stiff_vibrations_per_cm": [2153, 2194, 2203, 2210], "bonded_neighbours_Å": {"Si11": "C23 1.98, Si161 2.35, Si27 2.41, Si12 2.43", "H159": "Si161 1.49", "Si161": "H162 1.49, H159 1.49, H163 1.49, Si11 2.35"}, "loewdin_charges_e": {"Si11": 0.26, "H159": -0.07, "Si161": 0.38, "mean of all atoms": 0.04}, "gap_eV": {"r²SCAN+rVV10": 1.84, "HSE06-D3(BJ)": 2.3}, "dipole_e_Å": 0.2}]}, "structures": {"about": "Positions in Å of the reacting groups and the atoms that hold them, with the vacuum along +z. The slab is periodic in its plane, so two bonded atoms may be printed a cell apart. The minima and saddles are r²SCAN+rVV10's.", "the path's start": "Si11 8.26 7.35 14.63; Si12 10.66 7.61 14.93; C23 7.89 5.77 13.51; Si27 7.75 9.52 13.72; H159 7.60 7.17 15.97; Si161 7.96 8.90 18.38; H162 7.34 7.77 19.20; H163 6.74 9.79 18.63", "the path's end": "Si11 8.25 7.33 14.63; Si12 10.65 7.62 14.90; C23 7.89 5.76 13.49; Si27 7.76 9.50 13.71; H159 5.95 6.39 16.63; Si161 7.23 7.14 16.74; H162 8.10 6.47 17.73; H163 6.92 8.52 17.22"}, "notes_on_the_results": {"doubts": ["The single point of the arriving gas has a force of 0.24 eV/Å, where the run that made its structure had 0.01."]}, "run_times": ["relaxations with the learned potential PET-MAD and D3(BJ) (160 atoms): 36 s on 8 vCPUs (AMD EPYC).", "search for the step's paths with the learned potential PET-MAD and D3(BJ) (163 atoms): 3,387 s on 16 vCPUs (Intel Xeon).", "r²SCAN+rVV10 relaxation in our DFT code, with the learned potential PET-MAD choosing the steps, 4 runs (160 to 163 atoms): 51 to 277 s each on 16 vCPUs (AMD EPYC).", "r²SCAN+rVV10 single point in our DFT code, with a search for lower electronic states, 6 runs (160 to 163 atoms): 89 to 506 s each on 16 vCPUs (AMD EPYC).", "r²SCAN+rVV10 relaxation of a molecule in our DFT code, with the learned potential PET-MAD choosing the steps (3 atoms): 16 s on 8 vCPUs (AMD EPYC).", "r²SCAN+rVV10 single point of a molecule in our DFT code, with a search for lower electronic states (3 atoms): 55 s on 8 vCPUs (AMD EPYC).", "r²SCAN+rVV10 search for saddles and their ends in our DFT code, with the learned potential PET-MAD choosing the steps (163 atoms): 371 s on 16 vCPUs (AMD EPYC).", "rev-vdW-DF2 single point of a molecule in our DFT code, with a search for lower electronic states (3 atoms): 14 s on 8 vCPUs (AMD EPYC).", "RPBE single point of a molecule in our DFT code, with a search for lower electronic states (3 atoms): 8 s on 8 vCPUs (AMD EPYC).", "HSE06-D3(BJ) single point of a molecule in our DFT code, with a search for lower electronic states (3 atoms): 20 s on 8 vCPUs (AMD EPYC).", "ωB97M-V single point of a molecule in our DFT code, with a search for lower electronic states (3 atoms): 45 s on 8 vCPUs (AMD EPYC).", "rev-vdW-DF2 single point in our DFT code, with a search for lower electronic states, 2 runs (160 to 163 atoms): 76 to 115 s each on 16 vCPUs (AMD EPYC).", "RPBE single point in our DFT code, with a search for lower electronic states, 2 runs (160 to 163 atoms): 45 to 72 s each on 16 vCPUs (AMD EPYC).", "HSE06-D3(BJ) single point in our DFT code, with a search for lower electronic states, 2 runs (160 to 163 atoms): 20 to 24 s each on one H200.", "ωB97M-V single point in our DFT code, with a search for lower electronic states, 2 runs (160 to 163 atoms): 63 to 73 s each on one H200.", "r²SCAN+rVV10 force constants by finite differences in our DFT code, 2 runs (160 to 163 atoms): 414 to 665 s each on 16 vCPUs (AMD EPYC).", "r²SCAN+rVV10 force constants by finite differences in our DFT code (3 atoms): 43 s on 8 vCPUs (AMD EPYC).", "single points of a molecule or a capped cluster in HSE06-D3(BJ), ωB97M-V, r²SCAN+rVV10, in a triple-zeta basis, in our DFT code, 3 runs (3 to 17 atoms): 4 to 12 s each on 8 vCPUs (AMD EPYC, Intel Xeon).", "CCSD(T) of a molecule or a capped cluster in a triple-zeta basis, with MP2 in a quadruple-zeta one, in our DFT code, 3 runs (3 to 17 atoms): 5 to 87 s each on 8 vCPUs (AMD EPYC, Intel Xeon)."]}